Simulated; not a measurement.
{"formula": "VGaAl2", "space_group": "I-4m2", "property": "relaxed structure and formation energy", "method": {"name": "r²SCAN", "program": "dft", "known_error": "On alloys and other crystals with few anions or none in our tests, it missed measured formation enthalpies by 0.05 eV per atom and volumes by 1.5% on average. Its competing phases and elements may have used any of our builds. Put on one zero, their energies agreed within 0.13 meV per atom in nine of ten, but about one magnetic run in fifty ended in another state."}, "notes": ["A learned potential took the relaxation's first steps, and DFT finished it. No distortion of lower symmetry was looked for, except any that an order of spins or orbitals brings, so the crystal may be unstable against one.", "The hull is built from a list of measured and predicted phases of these elements, in the same method. Most of those were relaxed by a learned potential and then loosely by DFT, which in a few left the potential's cell as it was.", "In our tests the cohesive energies of 22 transition metals missed by 0.4 eV per atom on average, and a compound carries its elements' errors in proportion.", "A label such as Al1 counts that element's sites, in the structure's order.", "The formation energy is relative to bcc V, α-Ga and fcc Al."], "caution": "Some of these results are doubtful; see the notes after them.", "structure": {"cell": {"a": 3.716, "c": 8.269}, "sites": [["V", "2a", 0, 0, 0], ["Ga", "2c", 0, 0.5, 0.25], ["Al", "2b", 0, 0, 0.5], ["Al", "2d", 0, 0.5, 0.75]], "relaxed_in": "r²SCAN", "before_relaxation": {"source": "a calculated one from the Alexandria database", "space_group": "I-4m2", "cell": {"a": 3.744, "c": 8.343}, "sites": [["V", "2a", 0, 0, 0], ["Ga", "2c", 0, 0.5, 0.25], ["Al", "2b", 0, 0, 0.5], ["Al", "2d", 0, 0.5, 0.75]]}}, "values": {"formation_energy_eV_per_atom": -0.303, "energy_above_hull_meV_per_atom": 10, "cohesive_energy_eV_per_atom": 3.98, "band_gap_eV": 0.0, "states_at_fermi_level_per_eV_per_atom": 0.17, "unenhanced_sommerfeld_coefficient_mJ_per_K2_per_mol_of_atoms": 0.39, "density_g_per_cm3": 5.08, "volume_Å3_per_atom": 14.27, "magnetic_order": "none", "dimensions_of_bonding": 3, "is_polar": false, "nearest_neighbours_Å": {"Ga–Al": 2.63, "V–Al": 2.63}, "neighbours": {"V": "8 Al (4 at 2.63 and 4 at 2.78 Å) and 4 Ga at 2.78 Å [cuboctahedron]", "Ga": "8 Al (4 at 2.63 and 4 at 2.78 Å) and 4 V at 2.78 Å [cuboctahedron]", "Al1": "4 V at 2.63 Å, 4 Ga at 2.78 Å and 4 Al at 2.78 Å [cuboctahedron]", "Al2": "4 Ga at 2.63 Å, 4 V at 2.78 Å and 4 Al at 2.78 Å [cuboctahedron]"}, "shortest_distances_of_other_pairs_Å": {"V–V": 3.72, "Ga–Ga": 3.72}, "lowest_mixture_of_other_formulas": [{"formula": "VAl3", "space_group": "I4/mmm", "share_of_atoms": 0.667, "formation_energy_eV_per_atom": -0.336, "structure_is_from": "the Materials Project"}, {"formula": "V2Ga5", "space_group": "P4/mbm", "share_of_atoms": 0.292, "formation_energy_eV_per_atom": -0.305, "structure_is_from": "the Materials Project"}, {"formula": "Ga", "share_of_atoms": 0.042}], "energy_above_that_mixture_meV_per_atom": 10}, "notes_on_the_results": {"notes": ["The states at the Fermi level are averaged over about 0.1 eV. Its bands overlap so little that this average may be what gives it most of them, so they and the Sommerfeld coefficient are only rough.", "Another structure of this formula, one from our own calculations in space group I4/mmm, lies 8 meV per atom below the crystal. That structure has a formation energy of −0.311 eV per atom and 14.4 Å³ per atom, and is listed with 4 atoms in its primitive cell. On its own mesh of k-points, that structure's gap is zero in r²SCAN.", "The relaxed crystal is itself among the listed phases, one from Alexandria.", "No lower state came from starting with parallel or opposed spins.", "It has no gap, as the valence and conduction bands overlap, by at least 0.08 eV.", "Its bands, in r²SCAN, touch or overlap only slightly, and that functional can close a real gap."]}, "run_times": {"relaxation_and_ground_state": ["The learned potential PET-OMat, first guess at the structure, which DFT may not use (4 atoms): 12 s on 4 vCPUs (AMD EPYC).", "r²SCAN single point, 8 runs: from 6 s (4 atoms, 600 k-points, light settings) to 16 s (8 atoms, 300 k-points, spin-polarised, light settings) on 4 vCPUs (AMD EPYC), summing to 77 s.", "r²SCAN relaxation (4 atoms, 600 k-points, 5 steps): 10 s on 4 vCPUs (AMD EPYC).", "r²SCAN relaxation (4 atoms, 3,888 k-points, 3 steps): 9 s on 16 vCPUs (AMD EPYC).", "r²SCAN single point with band energies, 3 runs (4 atoms, 864 k-points): from 7 s (bands at 33 k-points) to 13 s (bands at 336 k-points) on 4 vCPUs (AMD EPYC), summing to 27 s.", "r²SCAN single point with band energies (4 atoms, 864 k-points, bands at 1,224 k-points): 8 s on 16 vCPUs (AMD EPYC).", "Together these used 13 vCPU-minutes."]}}